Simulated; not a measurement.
{"formula": "La4Y5", "space_group": "I4/mmm", "property": "electric field gradients and quadrupole couplings", "method": {"name": "r²SCAN", "program": "dft", "known_error": "In our tests on 74 crystals, none a known magnet or with a U, 83 quadrupole couplings lay typically 10% from the measured ones, but small ones can be far off, and in four salts with nearly degenerate d orbitals Fe's Mössbauer splittings were mostly 1.6 to 3 times too large."}, "notes": ["The gradients are for atoms at rest. Vzz is the tensor's principal value of largest size. A coupling is the size of eQVzz/h, for the isotope's tabulated quadrupole moment Q (Stone, IAEA, INDC(NDS)-0833, 2021). A site's number counts its element's sites in the structure's order.", "The gradients are those of the magnetic state, whose order, uneven filling of the orbitals or slight distortion can give a site a gradient or an asymmetry that the structure's symmetry forbids. Where it makes a site's atoms differ, the largest is given. An NQR line leaves out the hyperfine field of that order, which would split it.", "The remaining notes are on the crystal's structure and ground state.", "r²SCAN can give a metal moments that are too large, or that the real one lacks, and can choose the wrong order."], "caution": "Some of these results are doubtful; see the notes after them.", "structure": {"cell": {"a": 10.974, "c": 5.366}, "sites": [["La", "8h", 0.3355, 0.3355, 0], ["Y", "2a", 0, 0, 0], ["Y", "8i", 0.3383, 0, 0]], "relaxed_in": "r²SCAN", "starting_structure": "a calculated one from the Alexandria database"}, "values": {"sites": {"La": {"Vzz_1e21_V_per_m2": -3.84, "asymmetry": 0.37, "Vzz_axis": "along c", "isotope": "139La", "quadrupole_coupling_size_MHz": 19.1, "highest_NQR_line_MHz": 4.04}, "Y1": {"Vzz_1e21_V_per_m2": 0.56, "asymmetry": 0.0}, "Y2": {"Vzz_1e21_V_per_m2": -0.79, "asymmetry": 0.95}}}, "ground_state": {"method": "r²SCAN", "program": "dft", "energy_above_hull_meV_per_atom": 36, "magnetic_order": "ferrimagnetic"}, "notes_on_the_results": {"notes": ["At Y1 and Y2, a coarser mesh of k-points may change the gradient by up to a quarter, or by 0.04 × 10²¹ V/m² where it is small.", "Where the asymmetry is near 1, Vzz's sign and axis say little."]}, "run_times": {"this_property": ["r²SCAN single point with electric field gradients, 2 runs (9 atoms, spin-polarised): 71 s (648 k-points) and 1.7 min (1,215 k-points) on 16 vCPUs (AMD EPYC)."]}}